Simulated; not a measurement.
{"formula": "RbHgZnCl5", "space_group": "C2/c", "property": "electric field gradients and quadrupole couplings", "method": {"name": "r²SCAN+rVV10", "program": "dft", "known_error": "These runs use's own PAW data, which differ from the ground state's."}, "notes": ["The gradients are for atoms at rest. Vzz is the tensor's principal value of largest size. A coupling is the size of eQVzz/h, for the isotope's tabulated quadrupole moment Q (Stone, IAEA, INDC(NDS)-0833, 2021). A site's number counts its element's sites in the structure's order.", "Spin–orbit coupling is left out, which can move the gradients at and beside Hg. In our tests it moved some heavy elements' by next to nothing, and Bi's in Bi₂Se₃ by over half.", "We haven't compared a gradient at Hg with measurement, so the known error doesn't cover it.", "The remaining notes are on the crystal's structure and ground state.", "The gap of a halide in r²SCAN+rVV10 is typically 25 to 35% too narrow, by our tests."], "values": {"sites": {"Rb": {"Vzz_1e21_V_per_m2": 3.05, "asymmetry": 0.23, "isotope": "87Rb", "quadrupole_coupling_size_MHz": 9.84, "highest_NQR_line_MHz": 4.96}, "Hg": {"Vzz_1e21_V_per_m2": -23.8, "asymmetry": 0.29, "Vzz_axis": "towards a neighbouring Cl", "isotope": "201Hg", "quadrupole_coupling_size_MHz": 222, "highest_NQR_line_MHz": 113}, "Zn": {"Vzz_1e21_V_per_m2": -1.25, "asymmetry": 0.72, "isotope": "67Zn", "quadrupole_coupling_size_MHz": 3.68, "highest_NQR_line_MHz": 1.02}, "Cl1": {"Vzz_1e21_V_per_m2": 17.9, "asymmetry": 0.67, "isotope": "35Cl", "quadrupole_coupling_size_MHz": 35.4, "highest_NQR_line_MHz": 19.0}, "Cl2": {"Vzz_1e21_V_per_m2": 10.6, "asymmetry": 0.6, "isotope": "35Cl", "quadrupole_coupling_size_MHz": 21.0, "highest_NQR_line_MHz": 11.1}, "Cl3": {"Vzz_1e21_V_per_m2": 11.4, "asymmetry": 0.41, "isotope": "35Cl", "quadrupole_coupling_size_MHz": 22.5, "highest_NQR_line_MHz": 11.6}}}, "structure": {"cell": {"a": 8.811, "b": 12.048, "c": 8.98, "beta": 111.73}, "sites": [["Rb", "4e", 0, 0.3569, 0.25], ["Hg", "4a", 0, 0, 0], ["Zn", "4e", 0, 0.6862, 0.25], ["Cl", "4e", 0, 0.087, 0.25], ["Cl", "8f", 0.1206, 0.2087, 0.6168], ["Cl", "8f", 0.1789, 0.421, 0.9463]], "relaxed_in": "r²SCAN+rVV10", "starting_structure": "a calculated one from the Alexandria database"}, "ground_state": {"method": "r²SCAN+rVV10", "program": "dft", "energy_above_hull_meV_per_atom": 19, "magnetic_order": "none"}, "run_times": {"this_property": ["r²SCAN+rVV10 single point with electric field gradients (16 atoms, 100 k-points): 36 s on 4 vCPUs (Intel Xeon)."]}}